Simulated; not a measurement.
{"formula": "KMo2O2(PO4)(P2O7)", "space_group": "C2/c", "property": "surface energy and band edges", "of": {"face": "(1 0 -1)", "termination": "O, with O at 0.15 Å and Mo at 0.54 Å beneath it as cut"}, "method": {"name": "r²SCAN+U (U = 2.7 eV on Mo) on a slab", "program": "dft"}, "notes": ["The cut parts a slightly buckled plane of atoms, and a face that ends in the whole plane can have very different values.", "The cut breaks 6.3 K–O (2.72 to 3.01 Å) and 3.2 Mo–O (2.04 Å) bonds per nm², besides 3.2 K–O (3.63 Å) contacts, for the two new faces together.", "The slab is bare and stoichiometric. A learned potential (PET-OMat) chose its cut and starting positions, from which r²SCAN+U relaxed it.", "The remaining notes are on the crystal's structure and ground state.", "The gap in r²SCAN+U may be too narrow, but a U on Mo or W can also open a gap in a crystal that is really a metal.", "r²SCAN+U can choose the wrong magnetic order, or give one to a crystal that really has none.", "A U can give moments to a compound with one d electron that really has none, as it does the metal SrVO₃, and VO₂, whose ions really pair."], "caution": "Some of these results are doubtful; see the notes after them.", "values": {"surface_energy_J_per_m2": null, "ionisation_energy_eV": null, "electron_affinity_eV": null}, "structure": {"cell": {"a": 10.799, "b": 14.078, "c": 8.886, "beta": 126.53}, "sites": [["K", "4c", 0.25, 0.25, 0], ["Mo", "8f", 0.2453, 0.0804, 0.671], ["P", "4e", 0, 0.9892, 0.25], ["P", "8f", 0.0572, 0.2955, 0.4391], ["O", "4e", 0, 0.2393, 0.25], ["O", "8f", 0.0522, 0.0515, 0.4188], ["O", "8f", 0.0872, 0.3429, 0.0986], ["O", "8f", 0.1255, 0.2258, 0.5965], ["O", "8f", 0.1337, 0.0746, 0.7926], ["O", "8f", 0.1713, 0.3701, 0.4655], ["O", "8f", 0.1748, 0.4732, 0.7698]], "relaxed_in": "r²SCAN+U (U = 2.7 eV on Mo)", "starting_structure": "a measured one from the Crystallography Open Database", "slab": {"atoms": 114, "thickness_A": 12.8, "surface_cell": {"a": 9.02, "b": 14.08, "gamma": 90.0}}}, "ground_state": {"method": "r²SCAN+U", "program": "dft", "energy_above_hull_meV_per_atom": 0, "magnetic_order": "ferromagnetic", "kind_of_order_is_decided_in_this_method": false}, "notes_on_the_results": {"notes": ["Those differ slightly, which adds to the error of any difference between the runs, and can by itself fail a check.", "More than 3.5 Å below the face, neighbouring atoms move 0.5 Å against each other as the slab relaxes, so it may no longer be a piece of this crystal. So its figures are unreliable, and none is given as a value.", "In the slab, the orbitals that have a U started from the crystal's own filling. The free atoms were slightly shaken. Some or all of the outer Mo ions ended in another filling than the crystal's. The outer ions' other fillings weren't searched, and one may lie lower.", "The remaining notes are on the crystal's structure and ground state.", "The magnetic order is undecided, since the lowest states are too close to rank with confidence.", "The gap depends on the order: in r²SCAN+U and on the same k-points, another state, with opposed spins and no net moment, has a gap that is 0.13 eV wider."], "on_the_method": {"known_error": "None applies, since it gives no value."}}, "run_times": {"this_property": ["The learned potential PET-OMat, first guess at the structure, which DFT may not use (38 atoms): 10 s on 4 vCPUs (Intel Xeon).", "The learned potential PET-OMat, screening and relaxations of candidate slabs, 6 runs: from 9 s (at most 96 atoms) to 16 min (at most 200 atoms, 9 faces) on 16 vCPUs, summing to 39 min.", "r²SCAN+U relaxation in a fixed cell, 5 runs (spin-polarised): from 79 s (76 atoms, 4 k-points, cell with vacuum, 9 steps) to 13 min (114 atoms, 4 k-points, cell with vacuum, 12 steps) on 16 vCPUs, summing to 26 min.", "r²SCAN+U single point, 11 runs (spin-polarised): from 13 s (38 atoms, 20 k-points) to 5.7 min (114 atoms, 9 k-points, cell with vacuum) on 16 vCPUs, summing to 21 min.", "r²SCAN+U single point (152 atoms, 36 k-points, spin-polarised, cell with vacuum): 20 min on 32 vCPUs (AMD EPYC).", "r²SCAN+U single point with band energies, 2 runs (spin-polarised): 13 s (38 atoms, 16 k-points, bands at 1 k-point) and 4.7 min (114 atoms, 9 k-points, bands at 17 k-points, cell with vacuum) on 16 vCPUs.", "HSE06 single point with band energies (38 atoms, 16 k-points, bands at 3 k-points, spin-polarised): 96 s on 16 vCPUs (Intel Xeon).", "HSE06 single point with band energies (38 atoms, 16 k-points, bands at 3 k-points, spin-polarised): 65 s on 32 vCPUs (AMD EPYC).", "PBEsol+U single point, 2 runs (38 atoms, 4 k-points, spin-polarised): 12 to 16 s each on 4 vCPUs (AMD EPYC).", "PBEsol+U search for the lowest filling of the orbitals (38 atoms, 4 k-points, spin-polarised, light settings): 60 s on 4 vCPUs (AMD EPYC).", "HSE06 single point (76 atoms, 4 k-points, spin-polarised, cell with vacuum): 52 min on 32 vCPUs (Intel Xeon).", "r²SCAN+U single point, 3 runs (spin-polarised, cell with vacuum): from 13 min (152 atoms, 4 k-points) to 70 min (114 atoms, 9 k-points) on 32 vCPUs (AMD EPYC), summing to 2.2 h.", "r²SCAN+U single point, with its SCF unconverged (114 atoms, 9 k-points, spin-polarised, cell with vacuum): 40 min on 16 vCPUs (AMD EPYC).", "r²SCAN+U single point, with its SCF unconverged (114 atoms, 42 k-points, spin-polarised, cell with vacuum): 2.7 h on 32 vCPUs (Intel Xeon).", "r²SCAN+U single point, out of memory (114 atoms, 42 k-points, spin-polarised, cell with vacuum): 27 s on 32 vCPUs (Intel Xeon).", "Together these used 233 vCPU-hours.", "These runs were for 4 cuts of its faces together."]}}